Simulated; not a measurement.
{"formula": "PbEu2SnTe4", "space_group": "P4/mmm", "property": "band gap", "method": {"name": "HSE06, without phonons or spin–orbit coupling", "program": "our DFT code", "known_error": "In our tests on three rock-salt chalcogenides of divalent europium, HSE06's gap was 1 to 1.5 eV narrower than the measured one, and we have no test on its other compounds."}, "notes": ["Whether the gap is direct is judged in the zone of the magnetic cell, which is twice as large as the crystal's primitive cell and folds its bands.", "With divalent europium this gap depends on the code: VASP's is usually about 0.3 eV narrower than our DFT code's.", "Spin–orbit coupling, which is left out, may narrow or close this gap.", "In our tests on 186 insulators with lead, it took 0.3 eV off the gap in the median, and up to 1.4.", "HSE06 with spin–orbit coupling isn't set up here for magnets.", "The remaining notes are on the crystal's structure and ground state.", "r²SCAN can make the volume of a compound of divalent Eu 5% too small.", "r²SCAN puts europium's filled 4f states too high, so the real gap may be much wider than r²SCAN's.", "r²SCAN+rVV10 can choose the wrong magnetic order, or give one to a crystal that really has none."], "values": {"band_gap_eV": 0.89, "gap_type": "direct", "least_direct_gap_eV": 0.89, "band_gap_with_spin_orbit_eV": null}, "structure": {"cell": {"a": 4.58, "c": 12.985}, "sites": [["Pb", "1a", 0, 0, 0], ["Eu", "2h", 0.5, 0.5, 0.2504], ["Sn", "1b", 0, 0, 0.5], ["Te", "1c", 0.5, 0.5, 0], ["Te", "1d", 0.5, 0.5, 0.5], ["Te", "2g", 0, 0, 0.253]], "relaxed_in": "r²SCAN+rVV10", "starting_structure": "a calculated one, made by putting other elements into a structure from the Materials Project or the Crystallography Open Database and relaxing it with the learned potential PET-OMat"}, "ground_state": {"method": "r²SCAN+rVV10", "program": "our DFT code", "energy_above_hull_meV_per_atom": 12, "band_gap_eV": 0.17, "band_gap_with_spin_orbit_eV": 0.0, "magnetic_order": "antiferromagnetic"}, "run_times": {"this_property": ["Our DFT code, HSE06 single point with band energies, 2 runs (16 atoms, 20 k-points, spin-polarised): 24 s (bands at 9 k-points) and 36 s (bands at 5 k-points) on 32 vCPUs (AMD EPYC).", "Our DFT code, PBEsol+U single point (16 atoms, 6 k-points, spin-polarised): 10 s on 4 vCPUs (Intel Xeon).", "Our DFT code, HSE06 single point (16 atoms, 20 k-points, spin-polarised): 24 s on 32 vCPUs (AMD EPYC).", "Together these used 45 vCPU-minutes."]}}